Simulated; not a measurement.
{"formula": "ZnSe", "space_group": "P6_3mc", "property": "spin–orbit splittings at the band edges", "method": {"name": "r²SCAN with spin–orbit coupling", "program": "dft", "known_error": "In our tests on 11 semiconductors with no atom heavier than tellurium, r²SCAN's split-off energies were typically 5% under the measured ones (in Carrier and Wei, arXiv:cond-mat/0403409), while its gaps are usually too narrow, and its spin splittings have had only one test against measurement (Sakano et al., arXiv:1205.3005)."}, "notes": ["The bands, and so the gap, were made self-consistent with spin–orbit coupling, with no atom moved.", "The remaining notes are on the crystal's structure and ground state.", "The gap in r²SCAN is typically 20 to 30% too narrow, by our tests."], "values": {"r²SCAN_gap_without_the_coupling_eV": 1.92, "r²SCAN_gap_with_the_coupling_eV": 1.8, "valence_top_at": "Γ", "conduction_bottom_at": "Γ", "valence_split_off_energy_eV": 0.37, "valence_spin_splitting_meV": 0, "valence_spin_splitting_coefficient_α_eV_Å": "under 0.05", "conduction_spin_splitting_meV": 0, "conduction_spin_splitting_coefficient_α_eV_Å": "under 0.05"}, "measured": ["The measured band gap is 2.87 eV, at 15 K, by transmission spectroscopy, on a single crystal, taken here to be of the form with space group P6_3mc (Liang et al., 1967).", "A measured gap includes the effects of vibrations and of spin–orbit coupling, which usually narrow it, and an optical one is lower again by the exciton's binding. Where the gap is indirect, a value that isn't said to be direct or indirect may be the lowest direct gap.", "Measured: band gap 2.8 eV (wurtzite).", "Measured: band gap 2.8 eV (wurtzite, 300 K, direct)."], "structure": {"cell": {"a": 4, "c": 6.57}, "sites": [["Zn", "2b", "1/3", "2/3", 0], ["Se", "2b", "1/3", "2/3", 0.374]], "relaxed_in": "r²SCAN", "starting_structure": "a measured one from the Crystallography Open Database"}, "ground_state": {"method": "r²SCAN", "program": "dft", "energy_above_hull_meV_per_atom": 0, "magnetic_order": "none"}, "notes_on_the_results": {"notes": ["Without the coupling, the valence edge at Γ has three levels within 91 meV. With it, the second pair of levels there lies 56 meV lower than the first, and the third 410 meV lower. That fits one threefold level which the crystal field has split, with a split-off energy of 374 meV, though the levels' orbitals weren't examined.", "Without the coupling, the conduction edge isn't a threefold level that lies clear of the other bands, so it gets no split-off energy.", "Spins at the valence edge: the band's two branches lie within 1 meV of each other. Near Γ they have no splitting that is linear in k, or one with a coefficient under 0.05 eV Å.", "Spins at the conduction edge: the band's two branches lie within 1 meV of each other. Near Γ they have no splitting that is linear in k, or one with a coefficient under 0.05 eV Å."]}, "run_times": {"this_property": ["r²SCAN+SOC single point with band energies (4 atoms, 144 k-points, with a search for the band edges): 24 s on 16 vCPUs (AMD EPYC)."]}}